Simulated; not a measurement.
{"formula": "Cr2SiO4", "space_group": "Fddd", "property": "orbital make-up of the electronic states", "method": {"name": "r²SCAN+U (U = 1 eV on Cr), with Löwdin's projections of the states", "program": "our DFT code", "known_error": "In our tests on eleven compounds of Cr to Ni, VASP's U, which acts on other orbitals than our DFT code's, gave the d states 1 to 9 points more of the valence edge, in one made the lowest empty state another band's, and moved the d states' centre up by up to 0.4 eV and the anion's p down by up to 0.6 in the five where those were compared, while another choice of orbitals often changes a share by 10 to 60% of itself."}, "notes": ["Our DFT code projects the states on free atoms' orbitals, made orthogonal by Löwdin's method, and our own script averages over energy, so counts and shares are approximate.", "A shell's centre is the mean energy of the middle 80% of its filled states, over all its element's atoms, and its marks are the means around their 10% and 90% points. Its count includes its share of the bonds, so a formally empty shell has one too.", "What a shell has below the lowest energy that is counted, as in the 2s bands of N, O and F, is left out, so its count can be short.", "Energies are from the valence-band top, and states are counted down to −12 eV. A shell may have gaps between its marks, so its centre is a mean and needn't be a level. Weight in a distant band can pull a mark far out, and the centre too.", "The U lowers the filled states of the shell that it acts on and raises the empty ones, so these figures depend on its size.", "The shares of the highest filled and the lowest empty state are means over any states that are degenerate with them. Those within 0.3 eV can differ, since a flatter band nearby can outweigh that state.", "The rest of the states lies in shells that aren't named, such as most elements' outer s, or in no orbital, as between the atoms. At the lowest empty state it is so large that the named shells are a poor description. Most metals' empty p shells aren't projected on, so their neighbours' counts and shares take in part of that weight.", "The remaining notes are on the crystal's structure and ground state.", "In our tests on oxides, the gap in r²SCAN with a U missed measured ones by 0.5 eV on average, and was about as often too wide as too narrow.", "r²SCAN+U can choose the wrong magnetic order, or give one to a crystal that really has none."], "caution": "The crystal's structure or ground state is in some doubt; see the notes after the results.", "values": {"filled_shells": {"Cr 3d": {"electrons_per_atom": 4.4, "centre_eV": -1.35, "lower_mark_eV": -5.2, "upper_mark_eV": -0.2}, "Si 3p": {"electrons_per_atom": 0.9, "centre_eV": -6.21, "lower_mark_eV": -7.0, "upper_mark_eV": -3.7}, "O 2p": {"electrons_per_atom": 5.1, "centre_eV": -4.73, "lower_mark_eV": -7.3, "upper_mark_eV": -2.4}}, "shares_within_0.3_eV_of_the_valence_band_top_percent": {"Cr 3d": 74, "O 2p": 21, "Si 3p": 1, "the rest": 4}, "shares_within_0.3_eV_of_the_conduction_band_bottom_percent": {"Cr 3d": 71, "O 2p": 13, "Si 3p": 3, "the rest": 13}, "shares_of_the_highest_filled_state_percent": {"Cr 3d": 71, "O 2p": 27, "the rest": 2}, "shares_of_the_lowest_empty_state_percent": {"Cr 3d": 49, "O 2p": 9, "the rest": 42}}, "structure": {"origin_choice": 2, "cell": {"a": 5.686, "b": 9.687, "c": 11.179}, "sites": [["Cr", "16f", 0.125, 0.4827, 0.125], ["Si", "8a", 0.125, 0.125, 0.125], ["O", "32h", 0.0434, 0.2706, 0.4509]], "relaxed_in": "r²SCAN+U (U = 1 eV on Cr)", "starting_structure": "a measured one from the Crystallography Open Database"}, "ground_state": {"method": "r²SCAN+U", "program": "our DFT code", "energy_above_hull_meV_per_atom": 90, "magnetic_order": "antiferromagnetic"}, "notes_on_the_results": {"notes": ["The remaining notes are on the crystal's structure and ground state.", "The lowest calculated mixture of competing phases rests on the fitted energy of Cr, with which that metal's compounds are usually off by 0.1 eV for each of its atoms, and seldom by over 0.3. Alloys and other metal-rich compounds of Cr are left out in r²SCAN+U, and one of them might lower the mixture.", "The electrons with a U may settle in several states, and this is the lowest that a search found in this cell."]}, "run_times": {"this_property": ["Our DFT code, r²SCAN+U single point with density of states (14 atoms, 6×6×6 k-mesh, 13×13×13 k-mesh for the density of states, spin-polarised): 74 s on 16 vCPUs (AMD EPYC)."]}}